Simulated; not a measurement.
{"formula": "CoGaBrCl4", "space_group": "P-1", "property": "relaxed structure and formation energy", "method": {"name": "r²SCAN+U+rVV10 (U = 2.3 eV on Co)", "program": "dft", "known_error": "On oxides and halides with a U in our tests, it missed measured formation enthalpies by 0.03 eV per atom and volumes by 2% on average. Its competing phases and elements may have used any of our builds. Put on one zero, their energies agreed within 0.13 meV per atom in nine of ten, but about one magnetic run in fifty ended in another state."}, "notes": ["A learned potential took the relaxation's first steps, and DFT finished it. No distortion of lower symmetry was looked for, except any that an order of spins or orbitals brings, so the crystal may be unstable against one.", "The hull is built from a list of measured and predicted phases of these elements, in the same method. Most of those were relaxed by a learned potential and then loosely by DFT, which in a few left the potential's cell as it was.", "The energies of the metals with a U, and of O₂, F₂ and Cl₂, each have a shift that is fitted to measured formation enthalpies.", "A label such as Cl1 counts that element's sites, in the structure's order.", "Our list of phases has no other structure of this formula, so none was compared.", "Its gap is called direct or indirect in the zone of the magnetic cell, which is twice as large as the crystal's primitive cell and folds its bands.", "In our tests on five chlorides and bromides, the gap in r²SCAN with a U was up to 1.5 eV too narrow.", "r²SCAN+U+rVV10 can choose the wrong magnetic order, or give one to a crystal that really has none.", "With a U, an order of the d orbitals can distort a crystal far more than it really does."], "caution": "Some of these results are doubtful; see the notes after them.", "values": {"formation_energy_eV_per_atom": -1.073, "energy_above_hull_meV_per_atom": 50, "band_gap_eV": 2.87, "gap_is_direct": true, "least_direct_gap_eV": 2.87, "density_g_per_cm3": 3.15, "volume_Å3_per_atom": 26.39, "magnetic_order": "antiferromagnetic", "kind_of_order_is_decided_in_this_method": true, "net_moment_μB_per_formula_unit": 0.0, "dimensions_of_bonding": 1, "is_polar": false, "nearest_neighbours_Å": {"Ga–Cl": 2.13, "Co–Cl": 2.33, "Co–Br": 2.41}, "neighbours": {"Co": "2 Cl at 2.33 Å and 2 Br at 2.41 and 2.42 Å [CoCl₂Br₂ tetrahedron, angles 97 to 127°]", "Ga": "4 Cl (2 at 2.13, 1 at 2.26 and 1 at 2.27 Å) [GaCl₄ tetrahedron, angles 101 to 119°]", "Br": "2 Co at 2.41 and 2.42 Å (83° apart)", "Cl1 and Cl3": "1 Ga at 2.26 to 2.27 Å and 1 Co at 2.33 Å (Ga–Cl–Co 110 to 119°)", "Cl2 and Cl4": "1 Ga at 2.13 Å"}, "shortest_distances_of_other_pairs_Å": {"Co–Co": 3.19, "Co–Ga": 3.76}, "lowest_mixture_of_other_formulas": [{"formula": "CoGa2Cl8", "space_group": "C2/c", "share_of_atoms": 0.524, "formation_energy_eV_per_atom": -1.235, "structure_is_by_analogy": true}, {"formula": "CoCl2", "space_group": "R-3m", "share_of_atoms": 0.286, "formation_energy_eV_per_atom": -1.06, "structure_is_from": "the Materials Project"}, {"formula": "GaBr3", "space_group": "P2_1/c", "share_of_atoms": 0.191, "formation_energy_eV_per_atom": -0.912, "structure_is_from": "the Materials Project"}], "energy_above_that_mixture_meV_per_atom": 50}, "structure": {"cell": {"a": 6.748, "b": 6.807, "c": 9.732, "alpha": 71.33, "beta": 72.33, "gamma": 62.59}, "sites": [["Co", "2i", 0.0294, 0.4914, 0.1588], ["Ga", "2i", 0.4432, 0.8708, 0.3157], ["Br", "2i", 0.0935, 0.7302, 0.9206], ["Cl", "2i", 0.1827, 0.2649, 0.6788], ["Cl", "2i", 0.2714, 0.7777, 0.5333], ["Cl", "2i", 0.345, 0.2484, 0.2681], ["Cl", "2i", 0.4123, 0.7714, 0.1391]], "relaxed_in": "r²SCAN+U+rVV10 (U = 2.3 eV on Co)", "before_relaxation": {"source": "a calculated one from the Alexandria database", "space_group": "C2/m", "cell": {"a": 13.56, "b": 7.049, "c": 10.681, "beta": 112.62}, "sites": [["Co", "4i", 0.0055, 0, 0.1498], ["Ga", "4i", 0.3839, 0, 0.6696], ["Br", "4i", 0.1454, 0, 0.064], ["Cl", "4i", 0.2959, 0, 0.798], ["Cl", "4i", 0.3047, 0, 0.4525], ["Cl", "8j", 0.0056, 0.2536, 0.7233]]}}, "notes_on_the_results": {"notes": ["The crystal's relaxation began in space group C2/m with 14 atoms in the primitive cell, and didn't keep that symmetry.", "Through its 2 Br and 2 Cl, Co shares an edge with 1 Co, and corners with 2 Ga. Through its 4 Cl, Ga shares corners with 2 Co.", "The strongest bonds, judged by their lengths, form chains, and the shortest contact between those is Br–Cl at 3.55 Å.", "The formation energy is relative to Co's fitted energy, α-Ga, solid Br₂ and Cl₂'s fitted energy.", "Occupations of the d shells' natural orbitals, out of 1 for each spin, with U = 2.3 eV on Co: Co, majority 1.00 × 4, 0.99 and minority 0.99 × 2, 0.15, 0.10, 0.09.", "The electrons with a U may settle in several states, and this is the lowest that a search found in this cell. The orbitals with a U have less symmetry than the starting structure, and the atoms were free to follow."]}, "run_times": {"relaxation_and_ground_state": ["The learned potential PET-OMat, first guess at the structure, which DFT may not use (14 atoms): 12 s on 4 vCPUs (AMD EPYC).", "r²SCAN+U+rVV10 single point, 27 runs (spin-polarised): from 5 s (14 atoms, 30 k-points) to 23 s (28 atoms, 9 k-points, light settings) on 16 vCPUs, summing to 5.0 min.", "r²SCAN+U+rVV10 single point, 8 runs (14 atoms): from 11 s (18 k-points, light settings) to 27 s (18 k-points, spin-polarised, light settings) on 4 vCPUs (Intel Xeon), summing to 2.6 min.", "r²SCAN+U+rVV10 search for the lowest filling of the orbitals, 2 runs (14 atoms, spin-polarised, light settings): 2.3 min (9 k-points) and 2.4 min (12 k-points) on 4 vCPUs (Intel Xeon).", "r²SCAN+U+rVV10 search for the lowest filling of the orbitals (28 atoms, 6 k-points, spin-polarised, light settings): 26 s on 16 vCPUs (AMD EPYC).", "r²SCAN+U+rVV10 relaxation, 10 runs (spin-polarised): from 11 s (14 atoms, 108 k-points, 2 steps) to 1.8 min (28 atoms, 18 k-points, 8 steps) on 16 vCPUs, summing to 7.8 min.", "r²SCAN+U+rVV10 single point with band energies, 3 runs (28 atoms, 64 k-points, spin-polarised): from 40 s (bands at 46 k-points) to 92 s (bands at 15 k-points) on 16 vCPUs, summing to 3.3 min.", "Together these used 4.9 vCPU-hours."]}}